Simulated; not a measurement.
{"formula": "CaTa4O11", "space_group": "P6_322", "property": "second-order optical susceptibility", "method": {"name": "the symmetry of the structure as r²SCAN relaxed it, within 0.03 Å", "program": "dft", "known_error": "It is exact for that structure, but the relaxation can lose a weak distortion, and can't find one that the starting structure's symmetry forbids."}, "notes": ["It is zero at low frequency, since the point group allows only d₁₄ = −d₂₅, which Kleinman's symmetry forbids there. At higher frequencies d₁₄ needn't be zero.", "The values leave out spin–orbit coupling.", "The remaining notes are on the crystal's structure and ground state.", "In a wide-gap oxide of Ti, V, Nb, Ta, Mo or W, the gap in r²SCAN is typically 0 to 15% below the measured edge of absorption, by our tests.", "With spin–orbit coupling a gap in r²SCAN is usually too narrow, so it needn't be nearer the real one than the gap without."], "structure": {"cell": {"a": 6.221, "c": 12.287}, "sites": [["Ca", "2c", "1/3", "2/3", 0.25], ["Ta", "2d", "1/3", "2/3", 0.75], ["Ta", "6g", 0.6415, 0, 0], ["O", "4f", "1/3", "2/3", 0.034], ["O", "6g", 0.2457, 0, 0], ["O", "12i", 0.0545, 0.4343, 0.6557]], "relaxed_in": "r²SCAN", "starting_structure": "a measured one from the Crystallography Open Database"}, "values": {"powder_d_pm_per_V": 0.0, "largest_d_with_pump_and_harmonic_polarised_alike_pm_per_V": 0.0}, "ground_state": {"method": "r²SCAN", "program": "dft", "energy_above_hull_meV_per_atom": 0, "magnetic_order": "none"}}